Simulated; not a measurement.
{"formula": "InAl3N4", "space_group": "Cm", "property": "point defect", "of": {"defect": "Al on In's site"}, "method": {"name": "HSE06 supercell at one k-point, with the atoms held where r²SCAN left them after a search in PBEsol, and corrected for its size", "program": "VASP 6.6.1, with our DFT code for the band gap and the permittivities, and pydefect 0.10.1 for the correction", "known_error": "This sort of defect wasn't checked systematically, but donors' levels deeper than 0.1 eV were 0.3 eV from measured ones on average, and anion vacancies' 0.5 eV."}, "notes": ["Charges from +2 to −2 were calculated, in a supercell of 72 atoms whose images lie 9.6 Å apart. There, at one mean-value k-point, away from Γ, VASP relaxed 15 defect structures with PBEsol, and then, with r²SCAN, the best at each charge that the defect held. A relaxation stops, often at its first step in the second functional, once it is predicted to gain under 4 meV more in the first or 8 meV in the second, and that gain is counted. One that runs out of steps may have up to 50 meV left. The size correction (after Kumagai and Oba) uses a static permittivity of 8.7 to 9.7 by axis.", "VASP then ran HSE06 on one of the defect's structures and on the perfect cell, with the atoms held. Those are the states that were stable in r²SCAN or might become so, and the hybrid hasn't tested any other charge. The valence-band top is the perfect cell's highest level, moved by r²SCAN's step from its k-point to the true top, and the gap of 3.5 eV is HSE06's by our DFT code.", "An electron that might trap itself beside it wasn't sought. Only the nearest neighbours are listed, so longer bonds may be left out.", "The remaining notes are on the crystal's structure and ground state.", "The gap in r²SCAN is typically 20 to 30% too narrow, by our tests."], "caution": "Some of these results are doubtful; see the notes after them.", "structure": {"cell": {"a": 11.774, "b": 3.202, "c": 5.575, "beta": 117.84}, "sites": [["In", "2a", 0, 0, 0], ["Al", "2a", 0.2443, 0, 0.5813], ["Al", "2a", 0.4968, 0, 0.5036], ["Al", "2a", 0.7546, 0, 0.0932], ["N", "2a", 0.2037, 0, 0.2049], ["N", "2a", 0.4232, 0, 0.734], ["N", "2a", 0.6861, 0, 0.6944], ["N", "2a", 0.9375, 0, 0.2983]], "relaxed_in": "r²SCAN", "starting_structure": "an ordered model of a disordered alloy, made by putting other elements into a structure from the Materials Project or the Crystallography Open Database and relaxing it with the learned potential PET-OMat"}, "values": {"host_band_gap_eV": 3.5, "stable_charges": [0], "transition_levels": []}, "ground_state": {"method": "r²SCAN", "program": "our DFT code", "energy_above_hull_meV_per_atom": 85, "magnetic_order": "none"}, "repeats": [{"of": "the study of a defect in HSE06", "report": ["Our DFT code repeated one HSE06 run for each charge that counts, on the structure that was picked from VASP's runs, with its own PAW files. Counting from the valence-band top, it has no level in the gap. VASP's values are in brackets. The gap, the step from the supercell's k-point to the true valence-band top and the permittivity weren't repeated. Our DFT code's orbitals weren't examined, so VASP's runs decide which states count.", "VASP finds no donor level, and the states that our DFT code repeated give none. VASP finds no acceptor level, and the states that our DFT code repeated give none."], "run_times": {"this_calculation": ["Our DFT code, HSE06 single point, 2 runs (72 atoms, 1 k-point): 24 to 36 s each on 16 vCPUs (AMD EPYC).", "Our DFT code, r²SCAN single point with band energies (8 atoms, 225 k-points, bands at 26 k-points): 8 s on 4 vCPUs (AMD EPYC).", "Together these used 17 vCPU-minutes."]}}], "notes_on_the_results": {"notes": ["The defect is neutral at every Fermi level, with no level found in the gap. No positive state was found to be stable in the gap. No negative state was found to be stable in the gap.", "Counting from the valence-band top, the study from r²SCAN's energies, in the same gap, has no level in the gap.", "At a charge of 0, it has 4 N at 1.87 to 1.93 Å, where In had 4 N at 2.08 to 2.12 Å.", "HSE06 often makes so wide a gap too narrow, by a few tenths of an eV or, in the widest, by over 2 eV, so levels may lie further from one edge or both than is given, and one just inside the true gap may be missed."]}, "run_times": {"this_property": ["Our DFT code, r²SCAN single point (8 atoms, 96 k-points): 5 s on 4 vCPUs (AMD EPYC).", "Our DFT code, HSE06 single point with band energies (8 atoms, 108 k-points, bands at 1 k-point): 18 s on 16 vCPUs (AMD EPYC).", "Our DFT code, r²SCAN single point with band energies (8 atoms, 225 k-points, bands at 4 k-points): 6 s on 4 vCPUs (AMD EPYC).", "Our DFT code, r²SCAN DFPT Γ-point phonons, permittivity and Born charges with their ground state (8 atoms, 160 k-points, further k-points of its own for the field's response): 17 s on 16 vCPUs (AMD EPYC).", "pydefect, finite-size charge corrections, 16 runs: 2 to 3 s each on 4 vCPUs (Intel Xeon), summing to 33 s.", "Its runs, timed or not, include those on the perfect crystal, and the semilocal search for the defect's structures."]}}